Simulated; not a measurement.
{"formula": "Na2NiF5", "space_group": "C2/c", "property": "effective masses", "method": {"name": "r²SCAN+U without spin–orbit coupling or phonons, as the bare bands' conductivity masses, averaged over each edge's carriers at 300 K", "program": "The DFT code and BoltzTraP2 26.3.1"}, "notes": ["A carrier's mass is the harmonic mean over directions.", "The distance to the next band is the least at one k-point, among the states within 0.1 eV of the edge.", "The moments are held in their order, which a real crystal may have lost at 300 K. Another order, even of nearly the same energy, can halve or double a heavy mass.", "Values are capped at 50 mₑ. A heavier mass is only rough, and the interpolation's noise can make it far too light.", "These masses can depend strongly on the U, and with the same U two codes differed by a quarter in one of our tests. Real carriers in such a crystal may hop as small polarons, which are left out.", "Coordinates of k are in the reciprocal axes of the conventional cell.", "The remaining notes are on the crystal's structure and ground state.", "In our tests on five chlorides and bromides, the gap in r²SCAN with a U was up to 1.5 eV too narrow. We have tested no fluoride, whose gap may be several eV too narrow.", "r²SCAN+U can choose the wrong magnetic order, or give one to a crystal that really has none."], "caution": "Some of these results are doubtful; see the notes after them.", "values": {"electron_mass_mₑ": 49, "electron_masses_by_direction_mₑ": {"along b": 28, "along a": 39, "normal to the ab plane": "over 50"}, "electron_density_of_states_mass_mₑ": 21, "effective_density_of_conduction_states_at_300_K_per_cm3": 2.5e+21, "conduction_bottom_at": "zone-boundary point k = (0.5, 0.5, −0.5)", "distance_to_the_next_conduction_band_of_its_spin_eV": 1.44, "hole_mass_mₑ": 20, "hole_masses_by_direction_mₑ": {"at 3° from c": 7.9, "along b": "over 50", "at 3° from the normal to the bc plane": "over 50"}, "hole_density_of_states_mass_mₑ": 18, "effective_density_of_valence_states_at_300_K_per_cm3": 2e+21, "valence_top_at": "zone-boundary point k = (1, 0, −0.5)", "distance_to_the_next_valence_band_of_its_spin_eV": 0.43}, "structure": {"cell": {"a": 11.472, "b": 5.203, "c": 7.484, "beta": 115.88}, "sites": [["Na", "8f", 0.1391, 0.4914, 0.2717], ["Ni", "4a", 0, 0, 0], ["F", "4e", 0, 0.157, 0.25], ["F", "8f", 0.0724, 0.2961, 0.9692], ["F", "8f", 0.1592, 0.1367, 0.6376]], "relaxed_in": "r²SCAN+U (U = 2.4 eV on Ni)", "starting_structure": "a calculated one from the Alexandria database"}, "ground_state": {"method": "r²SCAN+U", "program": "dft", "energy_above_hull_meV_per_atom": 9, "magnetic_order": "antiferromagnetic"}, "notes_on_the_results": {"notes": ["Electrons, whose edge lies at the zone-boundary point k = (0.5, 0.5, −0.5): 28.2 mₑ along b, 38.7 along a and 3900 normal to the ab plane, with a harmonic mean of 48.8. Their density-of-states mass, with all bands and valleys, is 21.4 mₑ. At the edge's own wavevector, the next band of its spin lies 1.52 eV higher. Among the states within 0.1 eV of the edge, that vertical distance falls to about 1.44 eV.", "Holes, whose edge lies at the zone-boundary point k = (1, 0, −0.5): 7.92 mₑ at 3° from c, 69 along b and 98 at 3° from the normal to the bc plane, with a harmonic mean of 19.9. Their density-of-states mass, with all bands and valleys, is 18.3 mₑ. At the edge's own wavevector, the next band of its spin lies 0.59 eV lower. Among the states within 0.1 eV of the edge, that vertical distance falls to about 0.43 eV.", "HSE06 puts the conduction bottom at zone-boundary point k = (0.5, 0.5, 0), so the electrons' masses may differ from these.", "The gap of these bands, 1.88 eV, is well under HSE06's, 3.75, but HSE06 can overstate the gaps of such compounds, so either may be the nearer.", "The remaining notes are on the crystal's structure and ground state.", "The crystal lies 9 meV per atom above another structure of this formula, one built by analogy with a form of Na₂MnF₅, in space group P2_1/c."], "on_the_method": {"known_error": "We have no test on magnets or on bands as narrow as its electrons' and holes', whose masses depend strongly on the functional and the U, and whose real carriers often hop as small polarons."}}, "run_times": {"this_property": ["r²SCAN+U single point with band energies, 4 runs (16 atoms, 200 k-points, spin-polarised): from 31 s to 81 s (both of those: bands at 320 k-points) on 16 vCPUs, summing to 4.1 min.", "BoltzTraP2, band interpolation and Boltzmann transport (16 atoms, 4 bands, 419 irreducible k-points): 6 s on 4 vCPUs (AMD EPYC).", "Together these used 67 vCPU-minutes."]}}